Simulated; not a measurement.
{"formula": "(NH4)2SeBr6", "space_group": "Fm-3m", "property": "relaxed structure and formation energy", "method": {"name": "r²SCAN+rVV10", "program": "dft", "known_error": "On molecular and organic crystals with hydrogen in our tests, none with a Hubbard U, it put 14 formation energies 0.1 eV per atom below their measured enthalpies, and made volumes 5% too small, on average. Its competing phases and elements may have used any of our builds. Put on one zero, their energies agreed within 0.13 meV per atom in nine of ten, but about one magnetic run in fifty ended in another state."}, "notes": ["A learned potential took the relaxation's first steps, and DFT finished it. No distortion of lower symmetry was looked for, except any that an order of spins or orbitals brings, so the crystal may be unstable against one.", "The hull is built from a list of measured and predicted phases of these elements, in the same method. Most of those were relaxed by a learned potential and then loosely by DFT, which in a few left the potential's cell as it was.", "The formation energy leaves out zero-point energy, which matters with so much hydrogen, and in our tests those of compounds rich in N–H bonds lay 0.06 to 0.19 eV per atom below their measured enthalpies.", "The cohesive energy is relative to free atoms, and not to free molecules.", "Our list of phases has no other structure of this formula, so none was compared."], "caution": "Some of these results are doubtful; see the notes after them.", "values": {"formation_energy_eV_per_atom": -0.484, "energy_above_hull_meV_per_atom": 0, "cohesive_energy_eV_per_atom": 2.83, "band_gap_eV": 1.73, "gap_is_direct": false, "least_direct_gap_eV": 2.13, "density_g_per_cm3": 3.51, "volume_Å3_per_atom": 16.53, "magnetic_order": "none", "dimensions_of_bonding": 0, "is_polar": false, "nearest_neighbours_Å": {"N–H": 1.03, "Se–Br": 2.58}, "neighbours": {"N": "4 H at 1.03 Å", "H": "1 N at 1.03 Å, facing 3 Br at 2.90 Å (N–H···Br 133°)", "Se": "6 Br at 2.58 Å [SeBr₆ octahedron]", "Br": "1 Se at 2.58 Å"}, "lowest_mixture_of_other_formulas": [{"formula": "NH4Br", "space_group": "P-43m", "share_of_atoms": 0.706, "formation_energy_eV_per_atom": -0.6, "structure_is_from": "the Materials Project"}, {"formula": "SeBr4", "space_group": "C2/c", "share_of_atoms": 0.294, "formation_energy_eV_per_atom": -0.154, "structure_is_by_analogy": true}], "energy_above_that_mixture_meV_per_atom": -16}, "measured": ["Measured: density 3.326 g/cm³ (298 K)."], "structure": {"cell": {"a": 10.397}, "sites": [["N", "8c", 0.25, 0.25, 0.25], ["H", "32f", 0.307, 0.307, 0.307], ["Se", "4a", 0, 0, 0], ["Br", "24e", 0.2479, 0, 0]], "relaxed_in": "r²SCAN+rVV10", "before_relaxation": {"source": "a calculated one from the Open Quantum Materials Database", "space_group": "Fm-3m", "cell": {"a": 10.457}, "sites": [["N", "8c", 0.25, 0.25, 0.25], ["H", "32f", 0.3072, 0.3072, 0.3072], ["Se", "4a", 0, 0, 0], ["Br", "24e", 0.2478, 0, 0]]}}, "notes_on_the_results": {"notes": ["The strongest bonds, judged by their lengths, form separate SeBr₆ and NH₄ groups, and the shortest contact between those is H–Br at 2.90 Å. Between atoms other than H it is N–Br at 3.68 Å.", "The formation energy is relative to N₂ molecules, H₂ molecules, trigonal Se and solid Br₂.", "The relaxed crystal is itself among the listed phases, one from OQMD.", "No moments survive from a start with parallel spins.", "The band gap is indirect, from Γ to L. The least direct gap lies at L.", "In our tests on crystals of molecules, so narrow a gap in r²SCAN+rVV10 was typically 25 to 40% narrower than HSE06's, which may itself be too narrow."]}, "run_times": {"relaxation_and_ground_state": ["The learned potential PET-MAD, first guess at the structure, which DFT may not use (17 atoms): 17 s on 4 vCPUs (AMD EPYC).", "r²SCAN+rVV10 single point (17 atoms, 3×3×3 k-mesh, spin-polarised): 10 s on 4 vCPUs (Intel Xeon).", "r²SCAN+rVV10 relaxation (17 atoms, 3×3×3 k-mesh, 6 steps): 15 s on 4 vCPUs (Intel Xeon).", "r²SCAN+rVV10 relaxation (17 atoms, 5×5×5 k-mesh, 2 steps): 5 s on 16 vCPUs (Intel Xeon).", "r²SCAN+rVV10 single point with band energies, 2 runs (17 atoms, 3×3×3 k-mesh): 7 s (bands at 5 k-points) and 8 s (bands at 21 k-points) on 4 vCPUs (Intel Xeon).", "Together these used 5.1 vCPU-minutes."]}}